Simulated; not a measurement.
{"formula": "K(H2SeO3)(HSeO3)", "space_group": "P2_1/c", "property": "effective masses", "method": {"name": "r²SCAN+rVV10 without spin–orbit coupling or phonons, as the bare bands' conductivity masses, averaged over each edge's carriers at 300 K", "program": "The DFT code and BoltzTraP2 26.3.1", "known_error": "We have no test on bands as narrow as its holes', whose masses depend strongly on the functional, and whose real carriers often hop as small polarons, while in our tests the electrons' masses of 12 semiconductors were 8% off HSE06's."}, "notes": ["A carrier's mass is the harmonic mean over directions.", "The distance to the next band is the least at one k-point, among the states within 0.1 eV of the edge.", "Coordinates of k are in the reciprocal axes of the conventional cell.", "The remaining notes are on the crystal's structure and ground state.", "The gap in r²SCAN+rVV10 is typically 20 to 30% too narrow, by our tests."], "structure": {"cell": {"a": 6.2, "b": 16.084, "c": 6.076, "beta": 91.46}, "sites": [["K", "4e", 0.2518, -0.0003, 0.3168], ["H", "4e", 0.0282, 0.6718, 0.0572], ["H", "4e", 0.2367, 0.5126, 0.3777], ["H", "4e", 0.4655, 0.1785, 0.5672], ["Se", "4e", 0.2142, 0.151, 0.8254], ["Se", "4e", 0.3001, 0.6525, 0.3163], ["O", "4e", 0.0713, 0.1116, 0.6111], ["O", "4e", 0.0929, 0.7076, 0.1833], ["O", "4e", 0.1405, 0.5644, 0.384], ["O", "4e", 0.3708, 0.0691, 0.8993], ["O", "4e", 0.4058, 0.2139, 0.6872], ["O", "4e", 0.4356, 0.6129, 0.1102]], "relaxed_in": "r²SCAN+rVV10", "starting_structure": "a calculated one from the Materials Project"}, "values": {"electron_mass_mₑ": 2.8, "electron_masses_by_direction_mₑ": {"at 12° from the normal to the bc plane": 1.7, "at 12° from c": 3.3, "along b": 6.2}, "electron_mass_within_layers_mₑ": 2.2, "electron_density_of_states_mass_mₑ": 3.6, "effective_density_of_conduction_states_at_300_K_per_cm3": 1.7e+20, "conduction_bottom_at": "near k = (0.04, 0, −0.45)", "distance_to_the_next_conduction_band_eV": 0.0, "hole_mass_mₑ": 10, "hole_masses_by_direction_mₑ": {"at 13° from a": 5.8, "at 13° from the normal to the ab plane": 15, "along b": 22}, "hole_mass_within_layers_mₑ": 8.3, "hole_density_of_states_mass_mₑ": 10, "effective_density_of_valence_states_at_300_K_per_cm3": 8.2e+20, "valence_top_at": "Γ", "distance_to_the_next_valence_band_eV": 0.0}, "ground_state": {"method": "r²SCAN+rVV10", "program": "dft", "energy_above_hull_meV_per_atom": 0, "magnetic_order": "none"}, "run_times": {"this_property": ["r²SCAN+rVV10 single point with band energies, 7 runs (48 atoms, 16 k-points): from 9 s (bands at 1 k-point) to 1.9 min (bands at 320 k-points) on 16 vCPUs (AMD EPYC), summing to 7.0 min.", "BoltzTraP2, band interpolation and Boltzmann transport (48 atoms, 14 bands, 494 irreducible k-points): 14 s on 4 vCPUs (AMD EPYC).", "Together these used 1.9 vCPU-hours."]}}